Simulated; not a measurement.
{"formula": "Hf6Zn5Ga", "space_group": "Immm", "property": "optical response and colour of a metal", "method": {"name": "r²SCAN", "program": "dft", "known_error": "In our tests on 21 metals, its reflectance near 633 nm missed the measured one by 4 percentage points in the median, but by 19 to 28 in copper, TiN and AuAl₂, and in an earlier test by 38 in VN."}, "notes": ["The spectrum is that of independent particles, without local fields or spin–orbit coupling. The free electrons' damping isn't calculated, but taken as 0.1 eV. The transitions between bands are smeared by 0.1 eV, and their lifetimes, which would smooth peaks and dips, are left out.", "A reflectance is a flat surface's at normal incidence, and the colour is that of its mirror reflection in daylight. They and ε are means over polarisations. The film is free-standing and has that mean ε, and the sunlight is AM1.5G. The sphere is far smaller than the wavelength, and a value for a range is a mean over photon energy.", "The lowest plasmon is taken as the first energy at which ε₁ rises through zero with an ε₂ under 2, or under 5 if that zero is sharp. The strongest peak of energy loss can lie far higher. Over 8 eV ε₁ often grazes zero, so the plasmon can be many eV wide, and another zero could have counted. Its energy hasn't been tested against measurement."], "values": {"unscreened_plasma_energy_of_free_electrons_eV": 3.19, "least_unscreened_plasma_energy_over_polarisations_eV": 3.09, "polarisation_of_plasmon_and_onset": "none, as they are those of the mean ε", "lowest_plasmon_eV": 16.15, "interband_onset_eV": null, "reflectance_percent": {"450 nm": 55, "550 nm": 57, "633 nm": 58, "650 nm": 58}, "permittivity_at_633_nm": {"ε1": 3.6, "ε2": 29}, "interband_ε2": {"0.5 eV": 31, "0.75 eV": 28, "1 eV": 23, "1.25 eV": 22, "1.5 eV": 27, "2 eV": 28, "3 eV": 16, "5 eV": 6.5}, "colour_CIELAB": {"L*": 80, "a*": -1, "b*": 2, "C*": 2}, "sunlight_absorbed_by_an_opaque_piece_percent": 45, "daylight_through_a_10_nm_film_percent": 17, "width_of_hyperbolic_range_eV": 0.0, "absorption_of_a_small_sphere_in_water_um2_per_um3": {"400 to 700 nm": 12, "700 to 1350 nm": 3.7}, "mean_interband_ε2_from_800_to_2500_nm": 25}, "structure": {"cell": {"a": 4.659, "b": 6.533, "c": 13.971}, "sites": [["Hf", "4g", 0, 0.2492, 0], ["Hf", "8l", 0, 0.2503, 0.3333], ["Zn", "2b", 0, 0.5, 0.5], ["Zn", "4i", 0, 0, 0.1669], ["Zn", "4j", 0.5, 0, 0.3304], ["Ga", "2c", 0.5, 0.5, 0]], "relaxed_in": "r²SCAN", "starting_structure": "a calculated one from the Alexandria database"}, "ground_state": {"method": "r²SCAN", "program": "dft", "energy_above_hull_meV_per_atom": 52, "magnetic_order": "none"}, "notes_on_the_results": {"notes": ["The free electrons' plasma energy is 3.19 eV (3.1 along a, 3.3 along b and 3.1 along c). The mean ε₁ first rises through zero at 0.57 eV, but with an ε₂ of 36 that is too damped to count as a plasmon. The lowest zero that is sharp, or has little loss, is the plasmon at 16.15 eV.", "Up to 8 eV, the mean ε₂ of the transitions between bands has a local peak of 33 at 1.7 eV. It is already over 1 at 0.3 eV, the lowest energy that is looked at, so no onset is given. A clear window, in which it stays under 1 just above the plasmon, is looked for only where the plasmon lies under 5 eV.", "The absorption of a small sphere of it in water has no strong, clear peak between 0.5 and 5 eV, but rises to 76 μm² per μm³ by 5 eV. The sphere's plasmon needs ε₁ near −3.5 and a small ε₂.", "From 6.17 eV to 6.27 eV, ε₁ is negative for one polarisation and positive for another. But to count as hyperbolic it has to be larger in size than ε₂ in both, and no such range is 0.05 eV wide. Within that stretch it comes nearest at 6.21 eV, where ε is 0.09 + 4.9i along a, −0.09 + 4.9i along b and −0.03 + 4.9i along c."]}, "run_times": {"this_property": ["r²SCAN single point with independent-particle optics (12 atoms, 320 k-points, 160-point k-mesh for the optics, 209 bands, k·p interpolation between the k-points): 3.2 min on 4 vCPUs (Intel Xeon)."]}}